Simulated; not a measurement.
{"formula": "HoMn4Al8", "space_group": "I4/mmm", "property": "dilute substitutional solute", "of": {"solute": "Bi"}, "method": {"name": "r²SCAN supercell, relaxed in a fixed cell and corrected for its strain", "program": "our DFT code", "known_error": "In pure non-magnetic metals, plain r²SCAN missed 22 measured heats of solution by 0.13 eV on average and up to 0.5, 32 changes of volume by 0.6 Å³ and up to 3.8, with transition metals' the worst, and 18 bindings with a vacancy by 0.07 eV and up to 0.2, and all three heats at saturation were 0.3 to 0.7 eV too high; no compound was checked; no magnet was checked in this functional."}, "notes": ["One atom of Bi took the place of one of Al or Ho or Mn in an antiferromagnetic supercell of 52 atoms that repeats every 10.2 Å, and the atoms were relaxed in the fixed cell. Each of four unlike sites was calculated.", "No site between the atoms was calculated. Each cell was relaxed again after the Bi had been pushed 0.3 Å off its place, so that no symmetry could hold it. That gained no more than 0.02 eV. A lower form may still have been missed. Zero-point motion and the entropy of vibrations are left out. The 4f electrons of Ho are held in the core, so their moments are left out, and their number can't change.", "An element's sites are numbered in the order in which the structure lists them.", "The remaining notes are on the crystal's structure and ground state.", "Ho is calculated as trivalent, with its 4f electrons held in the core, so their moment and levels are left out. Its PAW file is pslibrary's, regenerated with an added f projector that was set by agreement with VASP.", "A non-collinear magnetic order, of which none was calculated, may be lower.", "r²SCAN can give a metal moments that are too large, or that the real one lacks, and can choose the wrong order."], "caution": "The crystal's structure or ground state is in some doubt; see the notes after the results.", "values": {"replaces": "Al", "site": ["Al", "8i", 0.3417, 0, 0], "heat_of_solution_from_its_element_eV": 1.56, "chemical_potential_of_the_replaced_atom_for_that_heat_from_its_element_eV": -0.23, "heat_of_solution_at_saturation_eV": 2.2, "change_of_volume_Å3_per_solute_atom": 13.7}, "structure": {"cell": {"a": 8.874, "c": 5.08}, "sites": [["Ho", "2a", 0, 0, 0], ["Mn", "8f", 0.25, 0.25, 0.25], ["Al", "8i", 0.3417, 0, 0], ["Al", "8j", 0.2793, 0.5, 0]], "relaxed_in": "r²SCAN", "starting_structure": "a calculated one from the Materials Project"}, "ground_state": {"method": "r²SCAN", "program": "our DFT code", "energy_above_hull_meV_per_atom": 0, "magnetic_order_without_4f_moments": "antiferromagnetic"}, "notes_on_the_results": {"notes": ["Its heat of solution on Al1 is 1.56 eV, counted from rhombohedral Bi (space group R-3m). That is for the growth of the host that favours the solute most, with a chemical potential, counted from the element at 0 K, of −0.23 eV for Al, in equilibrium with solid HoAl₂ from the Materials Project and solid MnAl from the Materials Project. The heat would be 1.90 eV on Ho, 2.09 eV on Al2 and 3.17 eV on Mn, in the growth that favours each. So those differences needn't be site preferences. The Bi prefers the site of Al1 to that of Ho by 0.70 eV where the host is grown poorest in Al, the site of Al1 to that of Ho by 0.21 eV where it is poorest in Ho, and the site of Al1 to that of Ho by 0.34 eV where it is poorest in Mn. At saturation the heat on Al1 is 2.20 eV, with chemical potentials, counted from the elements at 0 K, of −0.51 eV for Bi and −0.10 eV for Al, in equilibrium with solid Mn₃Al₅ from Alexandria, solid HoBi from the Materials Project and solid HoMn₃Al₉ (structure by analogy). That heat depends on how stable solid Mn₃Al₅ and solid HoMn₃Al₉ really are, for which only a predicted structure was used. The higher the heat at saturation, the less dissolves.", "With the Bi on Al1, relaxing moves the nearest atoms: 4 Mn by 0.06 Å outwards; 5 Al by 0.11 Å outwards on average; 1 Ho by 0.08 Å outwards. The Bi stays on the site, and as nearest neighbours has 4 Mn at 2.75 Å, 9 Al at 2.88 to 3.29 Å and 1 Ho at 3.13 Å. By the cell's stress and the host's bulk modulus, each atom of Bi would swell the crystal by 13.7 Å³, or 89% of a mean atom's volume. For the fixed cell's strain, 0.05 eV has been taken off its energy there. For a large misfit, larger cells changed the heats by up to 0.2 eV in our three tests, and may change them by more. The Bi has next to no moment.", "On Ho the Bi would change the volume by +5.9 Å³, and has 12 Al at 3.05 to 3.24 Å and 8 Mn at 3.39 Å. On Al2 it would change the volume by +15.9 Å³, and has 4 Mn at 2.65 Å and 6 Al at 2.86 to 3.05 Å. On Mn it would change the volume by +23.0 Å³, and has 2 Mn at 2.60 Å and 8 Al at 2.75 to 2.91 Å.", "The remaining notes are on the crystal's structure and ground state.", "Against the structure on which the magnetic orders were first compared, the lowest one's relaxation strains the crystal by up to 2.3% and shifts atoms by up to 0.04 Å."]}, "run_times": {"this_property": ["Choice of a supercell: 3 s on 16 vCPUs (AMD EPYC).", "Our DFT code, r²SCAN single point, 7 runs (spin-polarised): from 39 s (26 atoms, 384 k-points) to 7.5 min (52 atoms, 192 k-points) on 16 vCPUs (Intel Xeon), summing to 21 min.", "Our DFT code, r²SCAN relaxation in a fixed cell, 12 runs (52 atoms, 3×3×3 k-mesh, spin-polarised): from 33 s (4 steps) to 3.1 min (6 steps) on 16 vCPUs (Intel Xeon), summing to 20 min.", "Together these used 11 vCPU-hours.", "Its runs, timed or not, include those on the perfect crystal, but not any shared ones behind its elements' energies and its competing phases."]}}